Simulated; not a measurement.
{"formula": "BaRhZn2", "space_group": "R3m", "property": "orbital make-up of the electronic states", "method": {"name": "r²SCAN, with Löwdin's projections of the states", "program": "our DFT code", "known_error": "In our tests on 61 crystals, our DFT code and VASP agreed within 0.05 eV on a centre and 1 point on a share nine times in ten, but another choice of orbitals often changes a share by 10 to 60% of itself, and typically moves a centre by 0.1 eV, or by 0.3 for an early metal's d and 0.7 for a metal's p."}, "notes": ["Our DFT code projects the states on free atoms' orbitals, made orthogonal by Löwdin's method, and our own script averages over energy, so counts and shares are approximate.", "A shell's centre is the mean energy of the middle 80% of its filled states, over all its element's atoms, and its marks are the means around their 10% and 90% points. Its count includes its share of the bonds, so a formally empty shell has one too.", "In our tests against measurement (in arXiv:1505.05245 and arXiv:2007.11150), r²SCAN put the d states of Zn and Cd 1.6 to 3.2 eV too high.", "Energies are from the Fermi level, and states are counted down to −12 eV, or −17 for Ba 5p and Zn 3d. A shell may have gaps between its marks, so its centre is a mean and needn't be a level. Weight in a distant band can pull a mark far out, and the centre too.", "Densities of states are of both spins, and are converged to about 5%, except beside narrow peaks and in dips. Those at the Fermi level are averaged over about 0.1 eV, so beside a steep edge they take in its tail.", "The empty d shell of Ba is projected on for the shares, and not for the counts.", "The d shell of Ba is wide enough to take in part of the neighbours' states, so its weight at the Fermi level can be too high.", "These states are calculated without spin–orbit coupling, which would split Ba 5p."], "caution": "Some of these results are doubtful; see the notes after them.", "structure": {"cell": {"a": 4.389, "c": 16.976}, "sites": [["Ba", "3a", 0, 0, 0], ["Rh", "3a", 0, 0, 0.1865], ["Zn", "3a", 0, 0, 0.5139], ["Zn", "3a", 0, 0, 0.8136]], "relaxed_in": "r²SCAN", "starting_structure": "a calculated one from the Alexandria database"}, "values": {"filled_shells": {"Ba 5p": {"electrons_per_atom": 6.0, "centre_eV": -13.95, "lower_mark_eV": -14.2, "upper_mark_eV": -13.8}, "Rh 4d": {"electrons_per_atom": 9.0, "centre_eV": -1.95, "lower_mark_eV": -3.7, "upper_mark_eV": -1.0}, "Zn 3d": {"electrons_per_atom": 10.0, "centre_eV": -7.33, "lower_mark_eV": -7.8, "upper_mark_eV": -6.9}}, "states_at_the_fermi_level_per_eV_per_atom": 0.46, "mean_states_per_eV_per_atom_in_ranges_from_the_fermi_level": {"−1.5 to 0 eV": 0.58, "−0.3 to 0 eV": 0.57, "0 to 0.3 eV": 0.35, "0 to 1.5 eV": 0.61}, "shares_at_the_fermi_level_percent": {"Ba 5d": 29, "Rh 4d": 27, "Zn 3d": 1, "the rest": 42}, "states_at_the_fermi_level_per_eV_per_atom_of_its_element": {"Ba 5d": 0.53, "Rh 4d": 0.5, "Zn 3d": 0.011}}, "ground_state": {"method": "r²SCAN", "program": "our DFT code", "energy_above_hull_meV_per_atom": 15, "magnetic_order": "none"}, "notes_on_the_results": {"notes": ["Within 1.5 eV of the Fermi level the density of states, per eV and atom and averaged over about 0.1 eV, is highest (2.59) at the lower end of that range. Within 1.5 eV of the Fermi level it is lowest (0.33) at −1.00 eV.", "The rest of the states lies in shells that aren't named, such as most elements' outer s, or in no orbital, as between the atoms. At the Fermi level it is so large that the named shells are a poor description. Most metals' empty p shells aren't projected on, so their neighbours' counts and shares take in part of that weight."]}, "run_times": {"this_property": ["Our DFT code, r²SCAN single point with density of states, 2 runs (4 atoms, 10×10×10 k-mesh, 18×18×18 k-mesh for the density of states): 22 to 27 s each on 16 vCPUs (AMD EPYC).", "Of these, the runs added for the analysis of the shells (methods run: r²SCAN) used 5.9 vCPU-minutes.", "Of these, the runs added for the analysis of the Fermi level (methods run: r²SCAN) used 7.2 vCPU-minutes.", "A calculation may also rest on runs that weren't added for it."]}}